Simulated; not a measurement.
{"formula": "Sc2CrAl3", "space_group": "P6_3/mmc", "property": "plasma frequency and Fermi velocity", "method": {"name": "r²SCAN", "program": "The DFT code and BoltzTraP2 26.3.1", "known_error": "In our tests on 28 metals, its plasma frequencies missed the measured ones by 13% in the median and were mostly too high, most of all in the magnets Fe and FeSn, at 1.7 and 2.6 times the measured."}, "notes": ["BoltzTraP2 interpolated the bands from 95 irreducible k-points. The sums over the Fermi surface are at 300 K, without spin–orbit coupling. The plasma frequency is Drude's, unscreened. All electrons are taken to have one mean free path λ, which isn't calculated. Correlations that make electrons heavier are left out.", "These are the figures of the magnetic order that is given, and can change much with that order.", "The remaining notes are on the crystal's structure and ground state.", "r²SCAN can give a metal moments that are too large, or that the real one lacks, and can choose the wrong order."], "structure": {"cell": {"a": 5.391, "c": 8.559}, "sites": [["Sc", "4f", "1/3", "2/3", 0.0582], ["Cr", "2a", 0, 0, 0], ["Al", "6h", 0.832, 0.664, 0.25]], "relaxed_in": "r²SCAN", "starting_structure": "a calculated one from the Alexandria database"}, "values": {"plasma_frequency_eV": 2.35, "rms_fermi_velocity_1e5_m_per_s": 3.64, "resistivity_times_mean_free_path_1e-16_ohm_m2": 35.3, "lowest_plasma_frequency_eV": 2.19, "highest_plasma_frequency_eV": 2.43, "resistivity_times_mean_free_path_along_best_axis_1e-16_ohm_m2": 32.2, "resistivity_times_mean_free_path_along_worst_axis_1e-16_ohm_m2": 44.0, "spin_polarisation_of_current_percent": -37}, "ground_state": {"method": "r²SCAN", "program": "dft", "energy_above_hull_meV_per_atom": 0, "magnetic_order": "ferromagnetic"}, "notes_on_the_results": {"notes": ["The plasma frequency is 2.43 eV in the ab plane and 2.19 along c, with a root mean square of 2.35.", "The resistivity times λ is 32.2 × 10⁻¹⁶ Ω m² in the ab plane and 44.0 along c, with a harmonic mean of 35.3.", "The mean plasma frequency is 1.32 eV for the majority spin and 1.95 eV for the minority spin, which add in squares. In these sums the two spins have 0.11 and 0.17 states per eV and atom, with root-mean-square velocities of 3.26 and 3.87 × 10⁵ m/s. With one relaxation time, the current's spin polarisation is 37%, in favour of the minority spin."]}, "run_times": {"this_property": ["r²SCAN single point with band energies, 3 runs (12 atoms, 486 k-points, spin-polarised): from 11 s (bands at 48 k-points) to 22 s (bands at 320 k-points) on 16 vCPUs (AMD EPYC), summing to 46 s.", "BoltzTraP2, band interpolation and Boltzmann transport, 2 runs (12 atoms, 15 bands): 4 s (48 irreducible k-points) and 6 s (95 irreducible k-points) on 4 vCPUs (AMD EPYC).", "Together these used 13 vCPU-minutes."]}}